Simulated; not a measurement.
{"material": "ZnO with Ca on 8.33% of the cation sites, as a (0001) film at +2% biaxial strain", "series": ["ZnO with 4 X on cation sites, in a cell of 48 formula units, as a film at +2% strain: the element X changes", "ZnO with 4 Ca on cation sites, in a cell of 48 formula units, as a film: the strain changes", "ZnO with n Ca on cation sites, in a cell of 48 formula units, as a film at +2% strain: the number n changes"], "method": "Plane-wave PAW DFT in our DFT code, with static nuclei, in a neutral periodic cell of 48 formula units, Zn44Ca4O48. Structures were searched with the learned potential PET-MAD, which also proposed the steps, and relaxed on r²SCAN+rVV10's forces at the k-point (¼, ¼, ¼). Values in r²SCAN, PBEsol and LDA are each relaxed again in that functional, on its own lattice, and HSE06's are single points on the r²SCAN+rVV10 structures. Energies, gaps and charges are taken on four k-points that include Γ, after a search for lower electronic states, which also tries spin in the main method, and in the others if the gap is narrow. A gap is between the last filled and the first empty level there, a defect's included. The smooth cutoff is centred at 570 eV, or 510 eV in HSE06. The film is a bulk cell with no surfaces, whose plane is held at this strain from the same composition's stress-free wurtzite phase (positive is tensile). Its height is free. The cations are in one fixed quasi-random arrangement. Coordinations are Hoppe's effective ones, with their weighted bond lengths. The layered structure is the wurtzite's own cell, relaxed with each column's mean buckling held at zero, so it needn't be a minimum. Two cells' levels are lined up by the mean electrostatic potential at their O atoms. There is no vibrational, surface or interface energy.", "known_errors": ["The checks against measurements give mean differences, for r²SCAN+rVV10 unless another method is named. Our marks were set beforehand. A value's is in brackets, and changes between compositions or stresses have to be within 50% of their size, with 80% going the right way.", "The lattice constant a, against AlScN and GaScN films: 0.8% off on 13 values (mark 1%); the changes are 31% off; 9 of 9 go the right way. This met our marks.", "The ratio c/a, against AlScN, AlBN, GaScN and ZnMgO films: 0.9% off on 20 values (mark 1.5%); the changes are 33% off; 12 of 12 go the right way. This met our marks.", "The HSE06 gap, against AlScN, AlBN, AlYN and ZnMgO films: 12% off on 13 values (mark 10%); the changes are 39% off; 7 of 8 go the right way. This missed our marks.", "The dopant's share past which rock salt is lower than wurtzite, against where it first appears in films: 33% off on 4 values (mark 25%). This missed our marks. It's 49% against 35 to 40% in AlScN, 37% against 58% in ZnMgO, and 19% against 30% in AlCrN.", "Other dopants weren't checked, nor the effects of vacancies or strain.", "VASP's r²SCAN+rVV10 differs by 1% on 7 energies (of 339 meV per formula unit on average).", "In undoped crystals, on 33 energies (of 350 meV per formula unit on average), the differences from the RPA are 3% for r²SCAN+rVV10, 5% for r²SCAN, 9% for PBEsol, 6% for LDA and 4% for HSE06.", "A doped cell's stress-free phases are searched twice, the second time harder. So a lower form may remain.", "Another quasi-random arrangement of the dopants changed 36 energies between phases by 5% on average, and 27 meV per formula unit at most."], "energy_over_the_wurtzite_phase_meV_per_formula_unit": {"layered hexagonal (held flat)": {"r²SCAN+rVV10": 129.0, "r²SCAN": 133.3, "PBEsol": 135.1, "LDA": 142.4, "HSE06": 165.4, "methods_agree_on_the_sign": "yes"}}, "lowest_of_these": {"r²SCAN+rVV10": "wurtzite", "r²SCAN": "wurtzite", "PBEsol": "wurtzite", "LDA": "wurtzite", "HSE06": "wurtzite"}, "changes": {"from": "ZnO with Ca on 8.33% of the cation sites, as a (0001) film at 0% biaxial strain", "the layered hexagonal (held flat) phase's energy over the wurtzite phase's, in meV per formula unit": {"r²SCAN+rVV10": -90.1, "r²SCAN": -84.3, "PBEsol": -82.0, "LDA": -92.4, "HSE06": -87.0, "methods_agree_on_the_sign": "yes"}, "the wurtzite phase's gap, in eV": {"r²SCAN+rVV10": 0.02, "r²SCAN": 0.01, "PBEsol": 0.03, "LDA": 0.02, "HSE06": 0.0, "methods_agree_on_the_sign": "too close to tell"}, "the wurtzite phase's last filled and first empty levels, in eV": {"HSE06": [-0.08, -0.08]}}, "phases": {"wurtzite": {"search": "PET-MAD relaxed 17 starts, of which 17 kept this phase, and r²SCAN+rVV10 refined 1.", "r²SCAN+rVV10": {"a_A": 3.337, "c_A": 5.074, "c_over_a": 1.521, "mean_u": 0.3964, "least_and_most_buckling_of_a_column_A": [0.39, 0.56], "volume_per_cation_site_A3": 24.46, "by_element": {"Zn": {"coordination": 4.0, "bond_A": 1.984, "bader_charge_e": 1.28}, "Ca": {"coordination": 4.2, "bond_A": 2.225, "bader_charge_e": 1.54}, "O": {"coordination": 3.9, "bond_A": 1.993, "bader_charge_e": -1.3}}, "mean_stress_in_the_plane_GPa": 3.6}, "r²SCAN": {"a_A": 3.347, "c_A": 5.095}, "PBEsol": {"a_A": 3.338, "c_A": 5.102}, "LDA": {"a_A": 3.295, "c_A": 5.035}, "gap_eV": {"r²SCAN+rVV10": 1.47, "r²SCAN": 1.51, "PBEsol": 1.0, "LDA": 1.09, "HSE06": 2.79}}, "layered hexagonal (held flat)": {"r²SCAN+rVV10": {"a_A": 3.337, "c_A": 4.697, "c_over_a": 1.408, "mean_u": 0.5, "least_and_most_buckling_of_a_column_A": [0.0, 0.0], "volume_per_cation_site_A3": 22.64, "by_element": {"Zn": {"coordination": 3.5, "bond_A": 1.938, "bader_charge_e": 1.3}, "Ca": {"coordination": 4.6, "bond_A": 2.189, "bader_charge_e": 1.51}, "O": {"coordination": 3.5, "bond_A": 1.949, "bader_charge_e": -1.32}}, "mean_stress_in_the_plane_GPa": -10.4}, "r²SCAN": {"a_A": 3.347, "c_A": 4.733}, "PBEsol": {"a_A": 3.338, "c_A": 4.743}, "LDA": {"a_A": 3.295, "c_A": 4.666}, "gap_eV": {"r²SCAN+rVV10": 1.71, "r²SCAN": 1.74, "PBEsol": 1.23, "LDA": 1.35, "HSE06": 3.09}, "last_filled_and_first_empty_levels'_shifts_from_the_wurtzite_phase_eV": {"HSE06": [0.07, 0.37]}}}, "r²SCAN+rVV10_structure_of_the_wurtzite_phase": {"cell_A": [[10.01, 0.0, 0.0], [0.0, 11.558, 0.0], [0.0, 0.0, 10.149]], "fractional_positions": {"Zn": "0.9995 0.0027 0.9988; 0.1656 0.2500 0.9964; 0.0022 0.1674 0.2531; 0.1568 0.4143 0.2445; 0.9934 0.9999 0.5027; 0.1603 0.2518 0.5045; 0.9999 0.1680 0.7493; 0.1650 0.4189 0.7558; 0.9985 0.5010 0.9990; 0.1651 0.7487 0.9975; 0.0027 0.6669 0.2526; 0.1580 0.9143 0.2442; 0.9922 0.4984 0.5030; 0.1582 0.7531 0.5029; 0.0003 0.6650 0.7483; 0.1643 0.9171 0.7566; 0.3326 0.9999 0.0083; 0.5006 0.2476 0.0037; 0.3292 0.1732 0.2473; 0.5068 0.4073 0.2556; 0.5058 0.2432 0.4982; 0.3308 0.1596 0.7549; 0.3334 0.5008 0.0147; 0.4950 0.7528 0.9914; 0.3296 0.6788 0.2487; 0.5038 0.9200 0.2460; 0.5067 0.7525 0.5089; 0.3280 0.6688 0.7516; 0.4995 0.9184 0.7535; 0.6684 0.0005 0.9990; 0.8344 0.2484 0.0011; 0.6703 0.1642 0.2496; 0.8368 0.4103 0.2508; 0.6736 0.9981 0.5018; 0.8330 0.2486 0.5008; 0.6695 0.1599 0.7514; 0.8389 0.4145 0.7522; 0.6677 0.4936 0.0001; 0.8410 0.7540 0.9972; 0.8387 0.9215 0.2508; 0.6775 0.5021 0.5049; 0.8337 0.7502 0.5044; 0.6722 0.6706 0.7583; 0.8364 0.9175 0.7505", "Ca": "0.3315 0.9989 0.4842; 0.4991 0.4135 0.7408; 0.3259 0.5049 0.4735; 0.6674 0.6684 0.2365", "O": "0.0003 0.0056 0.1934; 0.1636 0.2508 0.1917; 0.9982 0.1644 0.4497; 0.1407 0.4080 0.4375; 0.0010 0.0019 0.6993; 0.1683 0.2510 0.7021; 0.0000 0.1677 0.9447; 0.1683 0.4185 0.9537; 0.9955 0.5023 0.1946; 0.1630 0.7498 0.1922; 0.9972 0.6632 0.4494; 0.1428 0.9103 0.4380; 0.0006 0.4993 0.6989; 0.1632 0.7533 0.6993; 0.0009 0.6653 0.9437; 0.1668 0.9171 0.9532; 0.3301 0.0025 0.2095; 0.5018 0.2443 0.1993; 0.3301 0.1876 0.4413; 0.5190 0.4098 0.4563; 0.3306 0.9950 0.7052; 0.4998 0.2263 0.6928; 0.3331 0.1655 0.9519; 0.4960 0.4154 0.9612; 0.3346 0.5012 0.2180; 0.4833 0.7617 0.1844; 0.3333 0.6948 0.4434; 0.5214 0.9101 0.4401; 0.3157 0.5092 0.6932; 0.5010 0.7493 0.7070; 0.3312 0.6636 0.9489; 0.4993 0.9209 0.9494; 0.6706 0.9999 0.1943; 0.8361 0.2460 0.1969; 0.6713 0.1620 0.4456; 0.8328 0.4124 0.4464; 0.6686 0.9951 0.6984; 0.8321 0.2488 0.6977; 0.6673 0.1672 0.9478; 0.8352 0.4140 0.9477; 0.6691 0.4812 0.1940; 0.8536 0.7613 0.1909; 0.6685 0.6661 0.4572; 0.8342 0.9136 0.4467; 0.6857 0.5094 0.7006; 0.8363 0.7524 0.7010; 0.6686 0.6664 0.9600; 0.8345 0.9192 0.9456"}}, "run_times": ["one phase's search with PET-MAD, and its r²SCAN+rVV10 relaxations in our DFT code, 2 runs (96 atoms): 113 to 169 s each on 4 vCPUs (AMD EPYC).", "one phase's r²SCAN+rVV10 relaxations in our DFT code as a clamped film, with starts and steps from PET-MAD (96 atoms): 127 s on 8 vCPUs (Intel Xeon).", "one route's r²SCAN+rVV10 relaxations and elastic bands in our DFT code, with starts and steps from PET-MAD (96 atoms): 697 s on 8 vCPUs (AMD EPYC 9755).", "r²SCAN+rVV10 single points in our DFT code, with a search for lower electronic states and Bader charges (96 atoms): 437 s on 8 vCPUs (AMD EPYC 9755).", "the phases, bands and saddle relaxed again in r²SCAN, in our DFT code, with steps from PET-MAD (96 atoms): 426 s on 8 vCPUs (AMD EPYC 9755).", "r²SCAN single points in our DFT code, with a search for lower electronic states (96 atoms): 128 s on 8 vCPUs (AMD EPYC 9755).", "the phases, bands and saddle relaxed again in PBEsol, in our DFT code, with steps from PET-MAD (96 atoms): 549 s on 8 vCPUs (AMD EPYC 9755).", "PBEsol single points in our DFT code, with a search for lower electronic states (96 atoms): 102 s on 8 vCPUs (AMD EPYC 9755).", "the phases, bands and saddle relaxed again in LDA, in our DFT code, with steps from PET-MAD (96 atoms): 417 s on 8 vCPUs (AMD EPYC 9755).", "LDA single points in our DFT code, with a search for lower electronic states (96 atoms): 93 s on 8 vCPUs (AMD EPYC 9755).", "HSE06 single points in our DFT code, with a search for lower electronic states (96 atoms): 28 s on one H100."]}